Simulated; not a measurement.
{"formula": "LaRhSi", "space_group": "P2_1/c", "property": "electric field gradients and quadrupole couplings", "method": {"name": "r²SCAN", "program": "dft", "known_error": "In our tests on 74 crystals, 83 quadrupole couplings of various elements lay typically 10% from the measured ones, and within 25% four times in five, though small ones can be far off."}, "notes": ["The gradients are for atoms at rest. Vzz is the tensor's principal value of largest size. A coupling is the size of eQVzz/h, for the isotope's tabulated quadrupole moment Q (Stone, IAEA, INDC(NDS)-0833, 2021)."], "caution": "Some of these results are doubtful; see the notes after them.", "values": {"sites": {"La": {"Vzz_1e21_V_per_m2": -3.22, "asymmetry": 0.63, "Vzz_axis": "at 21° to its shortest bond (to Rh)", "isotope": "139La", "quadrupole_coupling_size_MHz": 16.0, "highest_NQR_line_MHz": 3.29}, "Rh": {"Vzz_1e21_V_per_m2": 18.3, "asymmetry": 0.38}, "Si": {"Vzz_1e21_V_per_m2": -4.4, "asymmetry": 0.87}}}, "structure": {"cell": {"a": 6.074, "b": 6.392, "c": 7.754, "beta": 121.75}, "sites": [["La", "4e", 0.2084, 0.1353, 0.4044], ["Rh", "4e", 0.3652, 0.6069, 0.3134], ["Si", "4e", 0.272, 0.6292, 0.5754]], "relaxed_in": "r²SCAN", "starting_structure": "a calculated one from the Alexandria database"}, "ground_state": {"method": "r²SCAN", "program": "dft", "energy_above_hull_meV_per_atom": 22, "magnetic_order": "none"}, "notes_on_the_results": {"notes": ["At Rh and Si, a coarser mesh of k-points may change the gradient by up to a quarter, or by 0.04 × 10²¹ V/m² where it is small.", "Where the asymmetry is near 1, Vzz's sign and axis say little.", "The remaining notes are on the crystal's structure and ground state.", "The crystal lies 22 meV per atom above another structure of this formula, one from the Materials Project in space group P2_13."]}, "run_times": {"this_property": ["r²SCAN single point with electric field gradients, 2 runs (12 atoms): 15 s (336 k-points) and 26 s (720 k-points) on 16 vCPUs (AMD EPYC)."]}}